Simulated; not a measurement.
{"formula": "KF", "space_group": "Fm-3m", "property": "relaxed structure and ground state", "method": {"name": "optB86b-vdW", "program": "VASP 6.6.1", "in_general": "The crystal is relaxed with density functional theory in VASP, a plane-wave PAW code, using optB86b-vdW, a nonlocal van der Waals functional, with spin. DFT starts from a learned potential's guess (PET-MAD or PET-OMat) where that lies near the starting structure, and from the starting structure too where the guess goes far. A few collinear magnetic orders are tried wherever a moment survives, and the relaxation keeps the starting symmetry unless such an order lowers it. All this is at 0 K, for perfectly ordered crystals, without zero-point energy, spin–orbit coupling or a Hubbard U. VASP gives the energies, forces and stresses, and our own optimiser moves the atoms and the cell, with the stress corrected for the finite cutoff."}, "values": {"volume_Å3_per_atom": 18.87, "density_g_per_cm3": 2.56, "formation_energy_eV_per_atom": -2.876, "band_gap_eV": 6.24, "least_direct_gap_eV": 6.24, "magnetic_order": "none"}, "structure": {"cell": {"a": 5.324}, "sites": [["K", "4a", 0, 0, 0], ["F", "4b", 0.5, 0.5, 0.5]], "relaxed_in": "optB86b-vdW", "starting_structure": "a measured one from the Crystallography Open Database", "before_relaxation": {"space_group": "Fm-3m", "cell": {"a": 5.347}, "sites": [["K", "4a", 0, 0, 0], ["F", "4b", 0.5, 0.5, 0.5]]}}, "measured": ["Measured at an unlisted temperature: a = 5.347 Å (Wyckoff, Crystal Structures, volume 1, 1963; COD 9008652). The relaxed volume is 1.3% smaller."], "notes_on_the_results": {"notes": ["Relaxed KF: space group Fm-3m, 2 atoms in the primitive cell, 18.87 Å³ per atom, 2.56 g/cm³", "Neighbours: K has 6 F at 2.66 Å [KF₆ octahedron]. F has 6 K at 2.66 Å. The shortest K–K distance is 3.76 Å.", "Formation energy: −2.876 eV per atom, from bcc K (space group Im-3m) and F₂ molecules.", "Magnetism: no moments survive from a start with parallel spins.", "Band gap (optB86b-vdW): 6.24 eV, direct, at Γ."]}, "run_times": {"this_calculation": ["VASP, optB86b-vdW single point, 2 runs (2 atoms): 8 s (5×5×5 k-mesh, spin-polarised, light settings) and 10 s (8×8×8 k-mesh) on 16 vCPUs (AMD EPYC).", "The learned potential PET-OMat, finite-difference Hessian to precondition DFT's relaxation (2 atoms): 9 s on 4 vCPUs (AMD EPYC).", "VASP, optB86b-vdW relaxation (2 atoms, 5×5×5 k-mesh, 3 steps): 19 s on 16 vCPUs (AMD EPYC).", "VASP, optB86b-vdW single point with band energies (2 atoms, 6×6×6 k-mesh, bands at 70 k-points): 21 s on 16 vCPUs (AMD EPYC).", "Together these used 16 vCPU-minutes."]}}